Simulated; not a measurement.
{"formula": "AlTa7N8", "space_group": "Fm-3m", "property": "vacancy", "of": {"defect": "Al vacancy", "charge": 0}, "method": {"name": "r²SCAN supercell, relaxed in a fixed cell", "program": "dft", "known_error": "In 25 pure metals the vacancy's energy was 0.3 eV from the measured one on average and up to 1.1 eV off; no alloy or metallic compound was checked, and of magnetic compounds only two oxides, whose O vacancies were 0.3 and 0.9 eV too high."}, "notes": ["The values leave out spin–orbit coupling."], "structure": {"cell": {"a": 8.722}, "sites": [["Al", "4a", 0, 0, 0], ["Ta", "4b", 0.5, 0.5, 0.5], ["Ta", "24d", 0, 0.25, 0.25], ["N", "8c", 0.25, 0.25, 0.25], ["N", "24e", 0.2285, 0, 0]], "relaxed_in": "r²SCAN", "starting_structure": "an ordered model of a disordered alloy, made by putting other elements into a structure from the Materials Project or the Crystallography Open Database and relaxing it with the learned potential PET-OMat"}, "values": {"formation_energy_with_its_atom_put_in_its_element_eV": null, "element_as": null, "change_of_net_moment_muB": null}, "ground_state": {"method": "r²SCAN", "program": "dft", "energy_above_hull_meV_per_atom": 373, "magnetic_order": "none"}, "notes_on_the_results": {"notes": ["Its energy isn't settled. The crystal itself has a lower form, into which the defect lets it relax. With the atom put back, the supercell of 96 atoms relaxes to 15 meV per atom under the crystal, or 1.46 eV in all. There Ta has moved furthest, by 0.19 Å, and to within 0.1 Å the space group is C2/m. In a supercell of 96 atoms that repeats every 10.7 Å, the calculation gave −1.29 eV for the vacancy, against fcc Al (space group Fm-3m). The vacancy is set against the supercell relaxed without it, which lies 1.46 eV under the undistorted crystal. A lone vacancy's energy in this crystal may be very different, so nothing here counts as a value. A learned potential (PET-OMat) finds the crystal itself ready to distort, as DFT does, so DFT started from the undistorted crystal. Other minima weren't looked for, and one may be lower."]}, "run_times": {"this_property": ["The learned potential PET-OMat, relaxations of a supercell with a vacancy (95 atoms, 1 defect position): 41 s on 16 vCPUs (Intel Xeon).", "r²SCAN relaxation in a fixed cell, 2 runs (3×3×3 k-mesh, 14 steps): 2.2 min (96 atoms) and 2.7 min (95 atoms) on 16 vCPUs (AMD EPYC).", "r²SCAN single point, 5 runs: from 46 s (16 atoms, 960 k-points) to 2.7 min (95 atoms, 160 k-points) on 16 vCPUs (AMD EPYC), summing to 8.3 min.", "r²SCAN single point (16 atoms, 162 k-points): 18 s on 4 vCPUs (AMD EPYC).", "Together these used 3.7 vCPU-hours.", "Its runs, timed or not, include those on the perfect crystal, but not any shared ones behind its element's energy."]}}